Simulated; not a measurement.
{"formula": "Sr6Mg7H26", "space_group": "C2/m", "property": "band gap", "method": {"name": "HSE06, without phonons or spin–orbit coupling, but for the values that name the coupling", "program": "dft", "known_error": "In our tests on 150 semiconductors to which it gave 1 to 4 eV, HSE06 missed the measured gap by 0.3 eV on average, and was up to about 1 eV too narrow in ionic ones."}, "notes": ["HSE06's band edges were sought on its k-mesh, at points where the ground state's bands lie at or near their edges, and where its own levels pointed to a narrower gap. So a place that symmetry doesn't fix is usually taken from those bands, and is only rough.", "Coordinates of k are in the reciprocal axes of the conventional cell.", "The remaining notes are on the crystal's structure and ground state.", "The measured crystal that matches it was made under high pressure, and may be only metastable at normal pressure."], "values": {"band_gap_eV": 3.94, "gap_type": "indirect", "valence_top_at": "near k = (0.84, 0.44, −0.73)", "conduction_bottom_at": "near k = (0.57, 0, −0.53)", "least_direct_gap_eV": 4.32, "least_direct_gap_at": "near k = (0.4, 0, −0.38)", "band_gap_with_spin_orbit_eV": 3.94}, "structure": {"cell": {"a": 18.14, "b": 5.618, "c": 11.549, "beta": 128.45}, "sites": [["Sr", "4i", 0.1443, 0, 0.4064], ["Sr", "4i", 0.1598, 0, 0.9018], ["Sr", "4i", 0.3512, 0, 0.8455], ["Mg", "2a", 0, 0, 0], ["Mg", "4h", 0, 0.2441, 0.5], ["Mg", "4i", 0.2783, 0, 0.2901], ["Mg", "4i", 0.4844, 0, 0.2207], ["H", "4i", 0.0931, 0, 0.5771], ["H", "4i", 0.1291, 0, 0.1684], ["H", "4i", 0.3503, 0, 0.0763], ["H", "4i", 0.3849, 0, 0.6708], ["H", "4i", 0.4122, 0, 0.4231], ["H", "8j", 0.0124, 0.2264, 0.6789], ["H", "8j", 0.0263, 0.2535, 0.9162], ["H", "8j", 0.2452, 0.2588, 0.6193], ["H", "8j", 0.2483, 0.2662, 0.8537]], "relaxed_in": "r²SCAN", "starting_structure": "a calculated one from the Materials Project"}, "ground_state": {"method": "r²SCAN", "program": "dft", "energy_above_hull_meV_per_atom": 3, "band_gap_eV": 3.49, "magnetic_order": "none"}, "notes_on_the_results": {"notes": ["Spin–orbit coupling doesn't change the gap in r²SCAN on this structure, and so is taken not to change HSE06's."]}, "run_times": {"this_property": ["HSE06 single point with band energies (39 atoms, 16 k-points, bands at 8 k-points): 37 s on 16 vCPUs (AMD EPYC).", "r²SCAN+SOC single point with band energies (39 atoms, 24 k-points, with a search for the band edges over many further k-points): 25 s on 16 vCPUs (AMD EPYC).", "Together these used 17 vCPU-minutes.", "Of these, the runs added for a study of the band edges with spin–orbit coupling (methods run: r²SCAN+SOC) used 6.7 vCPU-minutes.", "A calculation may also rest on runs that weren't added for it."]}}